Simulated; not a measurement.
{"formula": "LaAs3O9", "space_group": "Cmcm", "property": "spin–orbit splittings at the band edges", "method": {"name": "r²SCAN with spin–orbit coupling", "program": "dft", "known_error": "In our tests on 11 semiconductors with no atom heavier than tellurium, r²SCAN's split-off energies were typically 5% under the measured ones (in Carrier and Wei, arXiv:cond-mat/0403409), while its gaps are usually too narrow, and its spin splittings have had only one test against measurement (Sakano et al., arXiv:1205.3005)."}, "notes": ["The bands, and so the gap, were made self-consistent with spin–orbit coupling, with no atom moved.", "The crystal has an inversion, which with time reversal keeps every level twofold, so no band's spins are split.", "The remaining notes are on the crystal's structure and ground state.", "The gap in r²SCAN is typically 20 to 30% too narrow, by our tests."], "structure": {"cell": {"a": 6.098, "b": 8.327, "c": 11.344}, "sites": [["La", "4c", 0, 0.2527, 0.25], ["As", "4a", 0, 0, 0], ["As", "8f", 0, 0.3845, 0.59], ["O", "4c", 0, 0.566, 0.25], ["O", "8f", 0, 0.1744, 0.6108], ["O", "8f", 0, 0.3956, 0.0694], ["O", "16h", 0.1968, 0.1021, 0.0953]], "relaxed_in": "r²SCAN", "starting_structure": "a guess, made by putting other elements into another crystal's structure, and relaxing or resizing it with learned potentials"}, "values": {"r²SCAN_gap_without_the_coupling_eV": 1.8, "r²SCAN_gap_with_the_coupling_eV": 1.8, "valence_top_at": "Γ", "conduction_bottom_at": "Γ", "valence_spin_splitting_meV": 0, "valence_spin_splitting_coefficient_α_eV_Å": 0, "conduction_spin_splitting_meV": 0, "conduction_spin_splitting_coefficient_α_eV_Å": 0}, "ground_state": {"method": "r²SCAN", "program": "dft", "energy_above_hull_meV_per_atom": 89, "magnetic_order": "none"}, "notes_on_the_results": {"notes": ["Without the coupling, neither edge is a threefold level that lies clear of the other bands, so no split-off energy is given.", "The remaining notes are on the crystal's structure and ground state.", "Another structure of this formula, one built by analogy with a form of LaP₃O₉, in space group C222_1, lies 58 meV per atom below the crystal."]}, "run_times": {"this_property": ["r²SCAN+SOC single point with band energies (26 atoms, 30 k-points, with a search for the band edges over many further k-points): 44 s on 16 vCPUs (Intel Xeon)."]}}